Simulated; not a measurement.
{"formula": "Mg6ZnSb", "space_group": "Amm2", "property": "electric field gradients and quadrupole couplings", "method": {"name": "r²SCAN", "program": "dft", "known_error": "In our tests on 74 crystals, 83 quadrupole couplings of various elements lay typically 10% from the measured ones, and within 25% four times in five, though small ones can be far off."}, "notes": ["The gradients are for atoms at rest. Vzz is the tensor's principal value of largest size. A coupling is the size of eQVzz/h, for the isotope's tabulated quadrupole moment Q (Stone, IAEA, INDC(NDS)-0833, 2021). A site's number counts its element's sites in the structure's order.", "Spin–orbit coupling is left out, which can move the gradients at and beside Sb. In our tests it moved some heavy elements' by next to nothing, and Bi's in Bi₂Se₃ by over half."], "caution": "Some of these results are doubtful; see the notes after them.", "values": {"sites": {"Mg1": {"Vzz_1e21_V_per_m2": 0.16, "asymmetry": 0.68, "isotope": "25Mg", "quadrupole_coupling_size_MHz": 0.762, "highest_NQR_line_MHz": 0.213}, "Mg2": {"Vzz_1e21_V_per_m2": 0.74, "asymmetry": 0.27, "isotope": "25Mg", "quadrupole_coupling_size_MHz": 3.57, "highest_NQR_line_MHz": 1.05}, "Mg3": {"Vzz_1e21_V_per_m2": -0.65, "asymmetry": 0.28, "isotope": "25Mg", "quadrupole_coupling_size_MHz": 3.11, "highest_NQR_line_MHz": 0.918}, "Mg4": {"Vzz_1e21_V_per_m2": 0.92, "asymmetry": 0.77, "isotope": "25Mg", "quadrupole_coupling_size_MHz": 4.41, "highest_NQR_line_MHz": 1.21}, "Zn": {"Vzz_1e21_V_per_m2": -3.32, "asymmetry": 0.73, "isotope": "67Zn", "quadrupole_coupling_size_MHz": 9.78, "highest_NQR_line_MHz": 2.71}, "Sb": {"Vzz_1e21_V_per_m2": 7.31, "asymmetry": 0.66, "Vzz_axis": "along a", "isotope": "121Sb", "quadrupole_coupling_size_MHz": 96.0, "highest_NQR_line_MHz": 26.9}}}, "structure": {"cell": {"a": 5.147, "b": 6.131, "c": 10.945}, "sites": [["Mg", "2a", 0, 0, 0], ["Mg", "2b", 0.5, 0, 0.1711], ["Mg", "4d", 0, 0.2508, 0.2463], ["Mg", "4e", 0.5, 0.243, 0.4277], ["Zn", "2a", 0, 0, 0.4662], ["Sb", "2b", 0.5, 0, 0.678]], "relaxed_in": "r²SCAN", "starting_structure": "a calculated one from the Alexandria database"}, "ground_state": {"method": "r²SCAN", "program": "dft", "energy_above_hull_meV_per_atom": 141, "magnetic_order": "none"}, "notes_on_the_results": {"notes": ["By Löwdin's projections, Sb's p orbital along the axis of Vzz holds 1.51 electrons, and the two across it 1.59 each on average. These counts move charge from anions to cations, so they compare only between sites with like neighbours, and to about 0.03 electron. In our tests an imbalance of under 0.2 electron followed the gradient poorly.", "At Mg1, Mg2, Mg3, Mg4 and Zn, a coarser mesh of k-points may change the gradient by up to a quarter, or by 0.04 × 10²¹ V/m² where it is small.", "The remaining notes are on the crystal's structure and ground state.", "Learned potentials relaxed some other structures of this formula and put them higher, and DFT didn't calculate them, so one may still be lower."]}, "run_times": {"this_property": ["r²SCAN single point with electric field gradients, 2 runs (8 atoms): 10 s (1,152 k-points) and 22 s (2,400 k-points) on 16 vCPUs (AMD EPYC).", "r²SCAN single point (8 atoms, 504 k-points): 19 s on 4 vCPUs (AMD EPYC).", "Together these used 9.8 vCPU-minutes."]}}